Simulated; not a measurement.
{"formula": "Rb2CdZn2Se4", "space_group": "C2/m", "property": "refractive index and optical absorption", "method": {"name": "r²SCAN+rVV10 by independent particles, moved to HSE06's gap, without excitons, local fields, phonons or spin–orbit coupling", "program": "dft", "known_error": "In our tests on 54 crystals with direct gaps over 1.2 eV, it missed the refractive index measured below the gap by 3% on average, while Abbe numbers were about a quarter too high, and absorption near the edge was often only half the measured."}, "notes": ["The onsets share the error of HSE06's gap. In our tests on 150 semiconductors to which it gave 1 to 4 eV, HSE06 missed the measured gap by 0.3 eV on average, and was up to about 1 eV too narrow in ionic ones.", "The remaining notes are on the crystal's structure and ground state.", "The gap in r²SCAN+rVV10 is typically 20 to 30% too narrow, by our tests."], "structure": {"cell": {"a": 16.076, "b": 4.034, "c": 7.827, "beta": 108.55}, "sites": [["Rb", "4i", 0.1253, 0, 0.5368], ["Cd", "2a", 0, 0, 0], ["Zn", "4i", 0.3275, 0, 0.018], ["Se", "4i", 0.211, 0, 0.1786], ["Se", "4i", 0.4759, 0, 0.2218]], "relaxed_in": "r²SCAN+rVV10", "starting_structure": "a calculated one from the Alexandria database"}, "values": {"refractive_index_at_long_wavelengths": 2.31, "electronic_permittivity": 5.33, "refractive_index_at_589_nm": 2.45, "refractive_index_at_589_nm_by_polarisation": {"nearly perpendicular to the ab plane": 2.38, "at 9° from a": 2.46, "along b": 2.49}, "birefringence_at_long_wavelengths": 0.082, "birefringence_at_589_nm": 0.108, "abbe_number": null, "onset_of_direct_absorption_at_1_per_μm_eV": 2.91, "onset_above_band_gap_eV": 0.57, "onset_of_direct_absorption_at_10_per_μm_eV": 3.72, "direct_absorption_at_589_nm_per_μm": 0, "efficiency_of_an_ideal_solar_cell_0.5_μm_thick_by_direct_absorption_percent": 4.7}, "ground_state": {"method": "r²SCAN+rVV10", "program": "dft", "energy_above_hull_meV_per_atom": 18, "magnetic_order": "none"}, "notes_on_the_results": {"notes": ["Every transition is moved up by 0.41 eV, which makes the least direct gap 2.34 eV, as in HSE06. That is also its band gap.", "The transition across r²SCAN+rVV10's least direct gap, at Γ, is forbidden or nearly so: its Kane energy 2|p|²/m is under 0.01 eV. The first transition at that point whose mean Kane energy is 1 eV or more lies 0.54 eV higher.", "Direct absorption that is under 1 per μm, but can still matter in a thick piece, begins at the least direct gap of 2.34 eV.", "Some polarisation reaches 1 per μm at 2.87 eV, and at 3.06 eV all of them do, a spread of 0.19 eV. The first polarisation lies along b and the last at 52° from a, 90° apart.", "Up to 9 eV, the mean ε₂, smoothed by 0.1 eV, has a peak of 9.2 at 5.6 eV.", "The mean index rises by 0.1259 from 656 to 486 nm, for an Abbe number of 11.5, which doesn't count, since the crystal absorbs at or near those wavelengths.", "Sunlight (AM1.5G) offers 8.3 mA/cm² above the band gap of 2.34 eV, of which a film 500 nm thick on a mirror, with no reflection at its front, absorbs 2.6. With only the radiative loss of a perfect absorber with that gap, a film's efficiency would be 4.7%."]}, "run_times": {"this_property": ["HSE06 single point with band energies (9 atoms, 36 k-points, bands at 2 k-points): 19 s on 16 vCPUs (Intel Xeon).", "r²SCAN+rVV10 single point with independent-particle optics (9 atoms, 80 k-points, 107 bands, k·p interpolation between the k-points): 64 s on 4 vCPUs (Intel Xeon).", "r²SCAN+rVV10 single point with independent-particle optics (9 atoms, 80 k-points, 1 k-point for the optics, 17 empty bands): 34 s on 4 vCPUs (Intel Xeon).", "Together these used 12 vCPU-minutes."]}}